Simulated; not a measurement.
{"formula": "Zr6O", "space_group": "Pnma", "property": "plasma frequency and Fermi velocity", "method": {"name": "r²SCAN", "program": "The DFT code and BoltzTraP2 26.3.1", "known_error": "In our tests on 28 metals, its plasma frequencies missed the measured ones by 13% in the median and were mostly too high, most of all in the magnets Fe and FeSn, at 1.7 and 2.6 times the measured."}, "notes": ["BoltzTraP2 interpolated the bands from 1155 irreducible k-points. The sums over the Fermi surface are at 300 K, without spin–orbit coupling. The plasma frequency is Drude's, unscreened. All electrons are taken to have one mean free path λ, which isn't calculated. Correlations that make electrons heavier are left out."], "caution": "The crystal's structure or ground state is in some doubt; see the notes after the results.", "structure": {"cell": {"a": 10.424, "b": 9.696, "c": 5.68}, "sites": [["Zr", "4c", 0.0031, 0.25, 0.2388], ["Zr", "4c", 0.2576, 0.25, 0.9196], ["Zr", "8d", 0.0052, 0.0846, 0.7443], ["Zr", "8d", 0.2485, 0.5844, 0.93], ["O", "4c", 0.3745, 0.25, 0.5889]], "relaxed_in": "r²SCAN", "starting_structure": "a calculated one from the Alexandria database"}, "values": {"plasma_frequency_eV": 2.39, "rms_fermi_velocity_1e5_m_per_s": 2.39, "resistivity_times_mean_free_path_1e-16_ohm_m2": 21.9, "lowest_plasma_frequency_eV": 2.04, "highest_plasma_frequency_eV": 2.93, "resistivity_times_mean_free_path_along_best_axis_1e-16_ohm_m2": 14.7, "resistivity_times_mean_free_path_along_worst_axis_1e-16_ohm_m2": 29.5}, "ground_state": {"method": "r²SCAN", "program": "dft", "energy_above_hull_meV_per_atom": 47, "magnetic_order": "none"}, "notes_on_the_results": {"notes": ["The plasma frequency is 2.93 eV along a, 2.10 along c and 2.04 along b, with a root mean square of 2.39. On their own k-mesh, these sums have 0.78 states per eV and atom at the Fermi level.", "The resistivity times λ is 14.7 × 10⁻¹⁶ Ω m² along a, 28.6 along c and 29.5 along b, with a harmonic mean of 21.9.", "The remaining notes are on the crystal's structure and ground state.", "The crystal lies 47 meV per atom above another structure of this formula, one built by analogy with a form of Ti₆O, in space group P-31c."]}, "run_times": {"this_property": ["r²SCAN single point with band energies, 10 runs (28 atoms, 90 k-points): from 19 s (bands at 36 k-points) to 2.2 min (bands at 450 k-points) on 16 vCPUs, summing to 12 min.", "BoltzTraP2, band interpolation and Boltzmann transport, 5 runs (28 atoms): from 5 s (20 bands, 36 irreducible k-points) to 15 s (20 bands, 1,155 irreducible k-points) on 4 vCPUs (AMD EPYC), summing to 37 s.", "Together these used 3.1 vCPU-hours."]}}